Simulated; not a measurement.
{"formula": "UOCl4", "space_group": "I4/m", "property": "effective masses", "method": {"name": "r²SCAN+rVV10 without spin–orbit coupling or phonons, as the bare bands' conductivity masses, averaged over each edge's carriers at 300 K", "program": "The DFT code and BoltzTraP2 26.3.1"}, "notes": ["A carrier's mass is the harmonic mean over directions.", "The distance to the next band is the least at one k-point, among the states within 0.1 eV of the edge.", "A density-of-states mass gives the effective density of states at 300 K, and can lie under the conductivity mass where a band isn't parabolic.", "Values are capped at 50 mₑ. A heavier mass is only rough, and the interpolation's noise can make it far too light.", "In reality an actinide's 5f bands are much changed by spin–orbit coupling and by correlation, which are left out, so the figures for any edge that is made of them are only a rough guide.", "Coordinates of k are in the reciprocal axes of the conventional cell.", "The remaining notes are on the crystal's structure and ground state.", "Where empty 5f levels set the gap, that in r²SCAN+rVV10 can be far narrower than a hybrid functional's, and we haven't tested it against measurement.", "With spin–orbit coupling a gap in r²SCAN+rVV10 is usually too narrow, so it needn't be nearer the real one than the gap without."], "caution": "Some of these results are doubtful; see the notes after them.", "values": {"electron_mass_mₑ": "over 50", "electron_masses_by_direction_mₑ": {"in the ab plane": "over 50", "along c": 26}, "electron_density_of_states_mass_mₑ": 33, "effective_density_of_conduction_states_at_300_K_per_cm3": 4.8e+21, "conduction_bottom_at": "zone-boundary point k = (0.5, 0, 0.5)", "distance_to_the_next_conduction_band_eV": 0.22, "hole_mass_mₑ": 2.9, "hole_masses_by_direction_mₑ": {"in the ab plane": 2.8, "along c": 3.2}, "hole_density_of_states_mass_mₑ": 4.5, "effective_density_of_valence_states_at_300_K_per_cm3": 2.4e+20, "valence_top_at": "Γ", "distance_to_the_next_valence_band_eV": 0.07}, "structure": {"cell": {"a": 8.792, "c": 4.08}, "sites": [["U", "2a", 0, 0, 0], ["O", "2b", 0, 0, 0.5], ["Cl", "8h", 0.0736, 0.2713, 0]], "relaxed_in": "r²SCAN+rVV10", "starting_structure": "a calculated one, made by putting other elements into a structure from the Materials Project or the Crystallography Open Database and relaxing it with the learned potential PET-OMat"}, "ground_state": {"method": "r²SCAN+rVV10", "program": "dft", "energy_above_hull_meV_per_atom": 25, "magnetic_order": "none"}, "notes_on_the_results": {"notes": ["Electrons, whose edge lies at the zone-boundary point k = (0.5, 0, 0.5): 2800 mₑ in the ab plane and 26.0 along c, with a harmonic mean of 77. Their density-of-states mass, with all bands and valleys, is 33.1 mₑ. At the edge's own wavevector, the next band lies 0.22 eV higher. Among the states within 0.1 eV of the edge, that vertical distance is no smaller.", "HSE06 puts the valence top near k = (0.12, 0.67, 0.06), so the holes' masses may differ from these."], "on_the_method": {"known_error": "We have no test on bands as narrow as its electrons', whose masses depend strongly on the functional, and whose real carriers often hop as small polarons."}}, "run_times": {"this_property": ["r²SCAN+rVV10 single point with band energies, 2 runs (6 atoms, 81 k-points): 7 s (bands at 50 k-points) and 17 s (bands at 100 k-points) on 4 vCPUs.", "r²SCAN+rVV10 single point with band energies, 4 runs (6 atoms, 81 k-points): from 6 s (bands at 283 k-points) to 8 s (bands at 320 k-points) on 16 vCPUs, summing to 27 s.", "BoltzTraP2, band interpolation and Boltzmann transport (6 atoms, 7 bands, 658 irreducible k-points): 31 s on 4 vCPUs (Intel Xeon).", "Together these used 11 vCPU-minutes."]}}